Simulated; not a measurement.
{"formula": "SrLaAgTe2Se", "space_group": "Cmcm", "property": "phonon spectrum", "method": {"name": "harmonic phonons by finite displacements in r²SCAN+rVV10", "program": "The DFT code for the forces and phonopy 4.13 for the interpolation, with our own scripts for the force constants and sums", "known_error": "In our tests of r²SCAN on insulators without moments, the highest optical frequency at Γ, without any longitudinal shift, was typically 1.3% from the measured one (91 crystals) and the entropy at 298 K 1.2% (62), with nine in ten within about 6 and 4%, but one soft polar mode was 30% too low."}, "notes": ["The force constants are from frozen waves at 6 distinct wavevectors, on a superlattice that is at least 8 Å across.", "The LO–TO splitting is from Born charges and ε∞ found by perturbation theory with r²SCAN.", "The optical frequencies at Γ are without the shift of the longitudinal modes.", "On a superlattice under 10 Å across the displacements may be off by 5% or more, since it has few of the long waves on which they rest.", "The sums over the modes are given whether or not the crystal survives to each temperature, and leave out anharmonicity and thermal expansion.", "An instability between the calculated wavevectors could be missed, as could a weak one to a uniform strain.", "The Debye temperature is that of a Debye spectrum with the same mean frequency, and can lie far from the usual one, which rests on the sound waves.", "The dispersion's lines are in the reciprocal axes of the conventional cell, and run from Γ up to the wave that doubles the primitive cell. A point with * is interpolated, which is least sure for the lowest branches, and can make a real mode imaginary. At ζ = 0 the longitudinal modes have their shift for that direction. On a superlattice under 10 Å across, a low mode with * can be off by half or more, as one was in our test of HfVGe.", "Wavevectors q are in the reciprocal axes of the conventional cell. After ≡ comes the shortest equivalent one.", "The values leave out spin–orbit coupling.", "The remaining notes are on the crystal's structure and ground state.", "r²SCAN+rVV10 puts Cu's and Ag's filled d levels too high, so such a compound's gap is typically 0.6 to 1.1 eV too narrow, and can close.", "With spin–orbit coupling a gap in r²SCAN+rVV10 is usually too narrow, so it needn't be nearer the real one than the gap without."], "structure": {"cell": {"a": 4.475, "b": 14.593, "c": 11.16}, "sites": [["Ag", "4c", 0, 0.4773, 0.25], ["Sr", "4c", 0, 0.7359, 0.25], ["La", "4a", 0, 0, 0], ["Te", "8f", 0, 0.3497, 0.0643], ["Se", "4c", 0, 0.0831, 0.25]], "relaxed_in": "r²SCAN+rVV10", "starting_structure": "a calculated one from the Open Quantum Materials Database"}, "values": {"has_imaginary_modes": false, "highest_frequency_cm-1": 177, "optical_frequencies_at_gamma_cm-1": [43, 47, 51, 57, 59, 62, 66, 73, 73, 74, 82, 87, 87, 92, 96, 103, 107, 111, 112, 113, 115, 116, 132, 139, 139, 139, 140, 142, 144, 144, 149, 153, 155], "highest_longitudinal_frequency_at_gamma_cm-1": 177, "frequencies_at_zone_boundary_cm-1": {"q = (0, 0, 1/2)": [26, 26, 28, 28, 44, 44, 58, 58, 64, 64, 80, 80, 82, 82, 86, 86, 97, 97, 98, 98, 111, 111, 114, 114, 130, 130, 140, 140, 140, 140, 143, 143, 147, 147, 170, 170], "q = (1, 0, 0) ≡ (0, 1, 0)": [26, 40, 40, 48, 48, 49, 49, 50, 52, 59, 65, 74, 76, 85, 87, 88, 92, 95, 100, 105, 111, 115, 116, 119, 121, 127, 135, 136, 140, 141, 141, 143, 151, 152, 157, 175], "q = (1, 0, 1/2) ≡ (0, 1, 1/2)": [37, 37, 45, 45, 49, 49, 50, 50, 57, 57, 78, 78, 78, 78, 82, 82, 96, 96, 101, 101, 112, 112, 114, 114, 124, 124, 132, 132, 139, 139, 141, 141, 159, 159, 168, 168], "q = (1/2, 1/2, 0)": [50, 52, 55, 56, 57, 58, 62, 64, 65, 66, 72, 74, 78, 82, 84, 92, 94, 99, 107, 112, 115, 116, 120, 121, 126, 132, 132, 135, 139, 143, 144, 148, 149, 150, 154, 164], "q = (1/2, 1/2, 1/2)": [52, 52, 53, 53, 58, 58, 64, 64, 70, 70, 75, 75, 82, 82, 83, 83, 95, 95, 109, 109, 117, 117, 120, 120, 126, 126, 134, 134, 143, 143, 148, 148, 149, 149, 159, 159]}, "dispersion_cm-1": {"(ζ, 0, 0)": {"ζ = 0": [0, 0, 0, 43, 47, 51, 57, 59, 62, 66, 73, 73, 74, 82, 87, 88, 92, 96, 103, 107, 111, 112, 113, 115, 129, 132, 139, 139, 139, 142, 144, 144, 149, 153, 155, 175], "ζ = 1/2*": [52, 52, 54, 56, 56, 58, 63, 64, 65, 66, 73, 75, 77, 82, 84, 92, 92, 102, 107, 111, 115, 117, 119, 121, 126, 131, 132, 135, 140, 143, 146, 147, 148, 151, 154, 164], "ζ = 1": [26, 40, 40, 48, 48, 49, 49, 50, 52, 59, 65, 74, 76, 85, 87, 88, 92, 95, 100, 105, 111, 115, 116, 119, 121, 127, 135, 136, 140, 141, 141, 143, 151, 152, 157, 175]}, "(0, ζ, 0)": {"ζ = 0": [0, 0, 0, 43, 47, 51, 57, 59, 62, 67, 73, 73, 74, 82, 87, 87, 92, 103, 103, 107, 111, 113, 115, 116, 117, 138, 139, 139, 139, 140, 142, 144, 144, 150, 155, 176], "ζ = 1/2*": [18, 25, 36, 41, 49, 50, 50, 55, 56, 63, 67, 74, 75, 83, 87, 89, 90, 101, 105, 106, 111, 113, 115, 116, 120, 132, 134, 138, 139, 141, 141, 146, 150, 151, 154, 175], "ζ = 1": [26, 40, 40, 48, 48, 49, 49, 50, 52, 59, 65, 74, 76, 85, 87, 88, 92, 95, 100, 105, 111, 115, 116, 119, 121, 127, 135, 136, 140, 141, 141, 143, 151, 152, 157, 175]}, "(0, 0, ζ)": {"ζ = 0": [0, 0, 0, 43, 47, 51, 57, 59, 62, 66, 73, 73, 74, 87, 87, 88, 92, 96, 103, 107, 111, 112, 115, 116, 126, 132, 139, 139, 139, 140, 143, 144, 149, 153, 155, 177], "ζ = 1/4*": [13, 14, 25, 38, 40, 55, 56, 58, 60, 66, 76, 76, 77, 84, 86, 91, 93, 94, 101, 104, 111, 112, 113, 116, 128, 131, 139, 139, 139, 140, 144, 144, 145, 150, 163, 175], "ζ = 1/2": [26, 26, 28, 28, 44, 44, 58, 58, 64, 64, 80, 80, 82, 82, 86, 86, 97, 97, 98, 98, 111, 111, 114, 114, 130, 130, 140, 140, 140, 140, 143, 143, 147, 147, 170, 170]}}, "density_of_states": {"bin_width_cm-1": 10, "percent_of_modes": [0, 0, 1, 2, 5, 12, 8, 8, 7, 8, 7, 8, 5, 9, 13, 5, 3, 1]}, "mean_frequency_cm-1": 100, "mean_frequency_by_element_cm-1": {"Ag": 84, "Sr": 88, "La": 105, "Te": 96, "Se": 130}, "debye_temperature_of_the_mean_frequency_K": 192, "widest_gap_cm-1": 0, "zero_point_energy_meV_per_atom": 18.6, "vibrational_free_energy_meV_per_atom": {"50 K": 17, "100 K": 10, "200 K": -20, "298 K": -62, "600 K": -234, "1000 K": -522}, "vibrational_entropy_J_per_K_mol_atoms": {"50 K": 8.1, "100 K": 20.2, "200 K": 35.8, "298 K": 45.4, "600 K": 62.7, "1000 K": 75.4}, "isochoric_heat_capacity_J_per_K_mol_atoms": {"50 K": 13.4, "100 K": 20.8, "200 K": 23.8, "298 K": 24.4, "600 K": 24.8, "1000 K": 24.9}, "isochoric_specific_heat_at_298_K_J_per_g_K": 0.219, "mean_on_site_force_constant_N_per_m": {"Ag": 53, "Sr": 44, "La": 103, "Te": 78, "Se": 85}, "rms_displacement_along_one_axis_at_298_K_Å": {"Ag": 0.128, "Sr": 0.124, "La": 0.096, "Te": 0.104, "Se": 0.1}, "rms_displacement_along_one_axis_at_0_K_Å": {"Ag": 0.047, "Sr": 0.049, "La": 0.037, "Te": 0.04, "Se": 0.044}, "rms_displacement_by_axis_at_298_K_Å": {"Ag": {"a": 0.135, "b": 0.128, "c": 0.121}, "Sr": {"a": 0.106, "b": 0.117, "c": 0.147}, "La": {"a": 0.088, "b": 0.107, "c": 0.094}, "Te": {"a": 0.101, "b": 0.099, "c": 0.111}, "Se": {"a": 0.099, "b": 0.105, "c": 0.096}}}, "ground_state": {"method": "r²SCAN+rVV10", "program": "dft", "energy_above_hull_meV_per_atom": 32, "magnetic_order": "none"}, "notes_on_the_results": {"notes": ["The zone's boundary is listed only where a wave doubles the cell. The softest mode there has 41% of its kinetic energy on Te, 21% on La, 16% on Sr and 12% on Ag, and moves the atoms mostly along b.", "The spectrum has no gap wider than 6 cm⁻¹."]}, "run_times": {"this_property": ["r²SCAN+rVV10 single point (12 atoms, 96 k-points): 28 s on 4 vCPUs (AMD EPYC).", "r²SCAN+rVV10 single point, 55 runs: from 18 s (12 atoms, 96 k-points) to 63 s (24 atoms, 48 k-points) on 16 vCPUs (AMD EPYC), summing to 35 min.", "r²SCAN DFPT permittivity and Born charges with their ground state (12 atoms, 48 k-points, further k-points of its own for the field's response): 64 s on 16 vCPUs (AMD EPYC).", "phonopy, phonon spectrum and thermal properties from given force constants (12 atoms): 3 s on 4 vCPUs (AMD EPYC).", "phonopy, phonon density of states from given force constants (12 atoms): 2 s on 4 vCPUs (AMD EPYC).", "phonopy, phonon dispersion from given force constants (12 atoms): 2 s on 4 vCPUs (AMD EPYC).", "Together these used 9.8 vCPU-hours."]}}